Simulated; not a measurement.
{"series": "Wet etching by water, with 4 further water molecules: Si(OH)₃ bound to a bridging C", "what_changes": "the group that leaves", "about": "These values are gathered from the members' own records, and the series may have further members that aren't given here. A pair of members is compared in the methods that have both. The methods disagree on it if two put it in opposite orders, each by more than any stated margin, and it's otherwise too close to tell if one is within that margin. Signs are counted likewise. A percentage is null where the mean size is within the margin. Agreement between methods doesn't show that they're right.", "quantities": [{"quantity": "the free-energy barrier at 25 °C, in kJ/mol, as the largest rise from the separate reactants, their complex or an intermediate", "methods_and_checks": ["Each cluster is a free molecule, whose name gives the bond that breaks after a dash, or as atoms 1 and 2 of its SMILES, and one step's rate isn't a film's etch rate. The functionals' values are def2-TZVPD single points by PySCF 2.15.1, in SMD water unless another continuum is named, on B3LYP-D4's structures, which a learned potential proposed, and with B3LYP-D4's vibrations. Any CCSD(T) is Psi4 1.11's DLPNO, with MP2's correction to the basis limit and ωB97M-V's solvation. The separate reactants are the cluster alone, and the etchant with its waters, each at 1 mol/L but for water, which is pure. Every method's barrier is along the path whose top is the lowest found by ωB97M-V, though it may start from a minimum beside that path, and every method's highest free energy is on that same path, which needn't be the lowest by the other methods. These calculations missed their check against measurements. ωB97M-V's barriers are 13 kJ/mol (17%) off on average for molecules in water, and order 49 of 53 clearly different pairs rightly, but its differences are about as far off as the measured ones are large. Against films' etch rates it's 27 kJ/mol (30%) off for Si, Ge and their compounds, and 44 (54%) too low for metals' oxides. It orders only 24 of 35 clear pairs of films rightly, and wrongly makes nitride faster than silica in dilute HF, and Ge slower than Si in H₂O₂."], "members": [{"member": "Si(OH)₃–CH₃", "note": "Direct.", "ωB97M-V": 207.3, "PBE0-D3(BJ)": 196.3, "r²SCAN-D4": 183.6, "LC-ωPBE-D3(BJ)": 212.0, "CCSD(T)": 219.0, "ωB97M-V in C-PCM": 213.4}, {"member": "Si(OH)₃–CH₂SiH₃", "note": "Associative.", "ωB97M-V": 181.7, "PBE0-D3(BJ)": 171.9, "r²SCAN-D4": 163.7, "LC-ωPBE-D3(BJ)": 191.6, "ωB97M-V in C-PCM": 189.7}], "agreement": {"margin": 4.0, "all methods": {"on_each_member's_sign": {"agree": 2, "disagree": 0}, "on_each_pair's_order": {"agree": 1, "disagree": 0}}, "PBE0-D3(BJ) against ωB97M-V": {"on_each_member's_sign": {"agree": 2, "disagree": 0}, "on_each_pair's_order": {"agree": 1, "disagree": 0}, "mean_difference": -10.4, "mean_absolute_difference_as_percent_of_the_mean_size": 5.3, "mean_absolute_difference_in_changes_between_members_as_percent_of_their_mean_size": 4.7}, "r²SCAN-D4 against ωB97M-V": {"on_each_member's_sign": {"agree": 2, "disagree": 0}, "on_each_pair's_order": {"agree": 1, "disagree": 0}, "mean_difference": -20.9, "mean_absolute_difference_as_percent_of_the_mean_size": 10.7, "mean_absolute_difference_in_changes_between_members_as_percent_of_their_mean_size": 22.3}, "LC-ωPBE-D3(BJ) against ωB97M-V": {"on_each_member's_sign": {"agree": 2, "disagree": 0}, "on_each_pair's_order": {"agree": 1, "disagree": 0}, "mean_difference": 7.3, "mean_absolute_difference_as_percent_of_the_mean_size": 3.8, "mean_absolute_difference_in_changes_between_members_as_percent_of_their_mean_size": 20.3}, "ωB97M-V in C-PCM against ωB97M-V": {"on_each_member's_sign": {"agree": 2, "disagree": 0}, "on_each_pair's_order": {"agree": 1, "disagree": 0}, "mean_difference": 7.05, "mean_absolute_difference_as_percent_of_the_mean_size": 3.6, "mean_absolute_difference_in_changes_between_members_as_percent_of_their_mean_size": 7.4}}}, {"quantity": "the path's highest free energy above the separate reactants at 25 °C, in kJ/mol", "methods_and_checks": ["Each cluster is a free molecule, whose name gives the bond that breaks after a dash, or as atoms 1 and 2 of its SMILES, and one step's rate isn't a film's etch rate. The functionals' values are def2-TZVPD single points by PySCF 2.15.1, in SMD water unless another continuum is named, on B3LYP-D4's structures, which a learned potential proposed, and with B3LYP-D4's vibrations. Any CCSD(T) is Psi4 1.11's DLPNO, with MP2's correction to the basis limit and ωB97M-V's solvation. The separate reactants are the cluster alone, and the etchant with its waters, each at 1 mol/L but for water, which is pure. Every method's barrier is along the path whose top is the lowest found by ωB97M-V, though it may start from a minimum beside that path, and every method's highest free energy is on that same path, which needn't be the lowest by the other methods. These calculations missed their check against measurements. ωB97M-V's barriers are 13 kJ/mol (17%) off on average for molecules in water, and order 49 of 53 clearly different pairs rightly, but its differences are about as far off as the measured ones are large. Against films' etch rates it's 27 kJ/mol (30%) off for Si, Ge and their compounds, and 44 (54%) too low for metals' oxides. It orders only 24 of 35 clear pairs of films rightly, and wrongly makes nitride faster than silica in dilute HF, and Ge slower than Si in H₂O₂."], "members": [{"member": "Si(OH)₃–CH₃", "ωB97M-V": 207.3, "PBE0-D3(BJ)": 196.3, "r²SCAN-D4": 183.6, "LC-ωPBE-D3(BJ)": 212.0, "CCSD(T)": 219.0, "ωB97M-V in C-PCM": 213.4}, {"member": "Si(OH)₃–CH₂SiH₃", "ωB97M-V": 181.7, "PBE0-D3(BJ)": 171.9, "r²SCAN-D4": 163.7, "LC-ωPBE-D3(BJ)": 191.6, "ωB97M-V in C-PCM": 189.7}], "agreement": {"margin": 4.0, "all methods": {"on_each_member's_sign": {"agree": 2, "disagree": 0}, "on_each_pair's_order": {"agree": 1, "disagree": 0}}, "PBE0-D3(BJ) against ωB97M-V": {"on_each_member's_sign": {"agree": 2, "disagree": 0}, "on_each_pair's_order": {"agree": 1, "disagree": 0}, "mean_difference": -10.4, "mean_absolute_difference_as_percent_of_the_mean_size": 5.3, "mean_absolute_difference_in_changes_between_members_as_percent_of_their_mean_size": 4.7}, "r²SCAN-D4 against ωB97M-V": {"on_each_member's_sign": {"agree": 2, "disagree": 0}, "on_each_pair's_order": {"agree": 1, "disagree": 0}, "mean_difference": -20.9, "mean_absolute_difference_as_percent_of_the_mean_size": 10.7, "mean_absolute_difference_in_changes_between_members_as_percent_of_their_mean_size": 22.3}, "LC-ωPBE-D3(BJ) against ωB97M-V": {"on_each_member's_sign": {"agree": 2, "disagree": 0}, "on_each_pair's_order": {"agree": 1, "disagree": 0}, "mean_difference": 7.3, "mean_absolute_difference_as_percent_of_the_mean_size": 3.8, "mean_absolute_difference_in_changes_between_members_as_percent_of_their_mean_size": 20.3}, "ωB97M-V in C-PCM against ωB97M-V": {"on_each_member's_sign": {"agree": 2, "disagree": 0}, "on_each_pair's_order": {"agree": 1, "disagree": 0}, "mean_difference": 7.05, "mean_absolute_difference_as_percent_of_the_mean_size": 3.6, "mean_absolute_difference_in_changes_between_members_as_percent_of_their_mean_size": 7.4}}}, {"quantity": "the free energy of the whole reaction with the neutral reagent, between separate molecules with no explicit water at 25 °C, in kJ/mol", "methods_and_checks": ["Each cluster is a free molecule, whose name gives the bond that breaks after a dash, or as atoms 1 and 2 of its SMILES, and one step's rate isn't a film's etch rate. The functionals' values are def2-TZVPD single points by PySCF 2.15.1, in SMD water unless another continuum is named, on B3LYP-D4's structures, which a learned potential proposed, and with B3LYP-D4's vibrations. Any CCSD(T) is Psi4 1.11's DLPNO, with MP2's correction to the basis limit and ωB97M-V's solvation. The separate reactants are the cluster alone, and the etchant with its waters, each at 1 mol/L but for water, which is pure.", "Against eight measured equilibria, ωB97M-V's net reactions are 28 kJ/mol (109%) too favourable for the four in which HF replaces a borate's OH, and 6 (47%) off on average for the rest."], "members": [{"member": "Si(OH)₃–CH₃", "ωB97M-V": -99.2, "PBE0-D3(BJ)": -93.7, "r²SCAN-D4": -103.7, "LC-ωPBE-D3(BJ)": -94.5, "CCSD(T)": -100.1, "ωB97M-V in C-PCM": -107.6}, {"member": "Si(OH)₃–CH₂SiH₃", "ωB97M-V": -95.7, "PBE0-D3(BJ)": -90.2, "r²SCAN-D4": -100.4, "LC-ωPBE-D3(BJ)": -89.5, "CCSD(T)": -96.1, "ωB97M-V in C-PCM": -101.7}], "agreement": {"margin": 4.0, "all methods": {"on_each_member's_sign": {"agree": 2, "disagree": 0}, "on_each_pair's_order": {"agree": 0, "disagree": 0, "too_close_to_tell": 1}}, "PBE0-D3(BJ) against ωB97M-V": {"on_each_member's_sign": {"agree": 2, "disagree": 0}, "on_each_pair's_order": {"agree": 0, "disagree": 0, "too_close_to_tell": 1}, "mean_difference": 5.5, "mean_absolute_difference_as_percent_of_the_mean_size": 5.6, "mean_absolute_difference_in_changes_between_members_as_percent_of_their_mean_size": null}, "r²SCAN-D4 against ωB97M-V": {"on_each_member's_sign": {"agree": 2, "disagree": 0}, "on_each_pair's_order": {"agree": 0, "disagree": 0, "too_close_to_tell": 1}, "mean_difference": -4.6, "mean_absolute_difference_as_percent_of_the_mean_size": 4.7, "mean_absolute_difference_in_changes_between_members_as_percent_of_their_mean_size": null}, "LC-ωPBE-D3(BJ) against ωB97M-V": {"on_each_member's_sign": {"agree": 2, "disagree": 0}, "on_each_pair's_order": {"agree": 0, "disagree": 0, "too_close_to_tell": 1}, "mean_difference": 5.45, "mean_absolute_difference_as_percent_of_the_mean_size": 5.6, "mean_absolute_difference_in_changes_between_members_as_percent_of_their_mean_size": null}, "CCSD(T) against ωB97M-V": {"on_each_member's_sign": {"agree": 2, "disagree": 0}, "on_each_pair's_order": {"agree": 0, "disagree": 0, "too_close_to_tell": 1}, "mean_difference": -0.65, "mean_absolute_difference_as_percent_of_the_mean_size": 0.7, "mean_absolute_difference_in_changes_between_members_as_percent_of_their_mean_size": null}, "ωB97M-V in C-PCM against ωB97M-V": {"on_each_member's_sign": {"agree": 2, "disagree": 0}, "on_each_pair's_order": {"agree": 0, "disagree": 0, "too_close_to_tell": 1}, "mean_difference": -7.2, "mean_absolute_difference_as_percent_of_the_mean_size": 7.4, "mean_absolute_difference_in_changes_between_members_as_percent_of_their_mean_size": null}}}]}